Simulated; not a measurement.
{"formula": "SrLa2PuAs4", "space_group": "P2/m", "property": "band gap", "method": {"name": "HSE06, without phonons or spin–orbit coupling", "program": "dft", "known_error": "In our tests HSE06 closed several narrow gaps, of up to 0.3 eV, and an optical one of 0.75 eV. A zero can also be false where the real crystal has a lower symmetry."}, "notes": ["The remaining notes are on the crystal's structure and ground state.", "A partly filled 5f shell has several states in r²SCAN, and a calculation can end in one that is up to 0.1 eV per atom above the lowest, with another gap and another ranking of the magnetic orders. In our tests, r²SCAN's volumes for metals with moments on plutonium ran from 6% too small to 10% too large.", "The ground state's moments on plutonium are the spins alone, without the orbital moments that spin–orbit coupling brings. The real moments on plutonium, and their order, may be quite different, and in many such metals they vanish.", "DFT can miss strong correlation in the 5f bands of plutonium, so the real states at the Fermi level may be quite different.", "r²SCAN+rVV10 can give a metal moments that are too large, or that the real one lacks, and can choose the wrong order."], "caution": "Some of these results are doubtful; see the notes after them.", "structure": {"cell": {"a": 7.456, "b": 4.322, "c": 7.502, "beta": 109.12}, "sites": [["Sr", "1a", 0, 0, 0], ["La", "1e", 0.5, 0.5, 0], ["La", "1g", 0.5, 0, 0.5], ["Pu", "1f", 0, 0.5, 0.5], ["As", "2m", 0.2424, 0, 0.7373], ["As", "2n", 0.2476, 0.5, 0.2654]], "relaxed_in": "r²SCAN+rVV10", "starting_structure": "a calculated one from the Alexandria database"}, "values": {"band_gap_eV": 0.0}, "ground_state": {"method": "r²SCAN+rVV10", "program": "dft", "energy_above_hull_meV_per_atom": 48, "band_gap_eV": 0.0, "band_gap_with_spin_orbit_eV": 0.0, "magnetic_order": "antiferromagnetic"}, "notes_on_the_results": {"notes": ["HSE06's state is the lower of two that were found with the d or f orbitals filled differently, by 1 meV per atom."]}, "run_times": {"this_property": ["HSE06 single point with band energies, 2 runs (16 atoms, 40 k-points, bands at 7 k-points, spin-polarised): 56 to 67 min each on 32 vCPUs.", "PBEsol+U single point, 3 runs (16 atoms, 6 k-points, spin-polarised): 9 to 25 s each on 4 vCPUs (AMD EPYC), summing to 44 s.", "PBEsol+U search for the lowest filling of the orbitals (16 atoms, 6 k-points, spin-polarised, light settings): 2.7 min on 4 vCPUs (AMD EPYC).", "Together these used 66 vCPU-hours."]}}